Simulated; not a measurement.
{"formula": "CaAs", "space_group": "P6_3/mmc", "property": "relaxed structure and formation energy", "method": {"name": "r²SCAN+rVV10", "program": "dft"}, "notes": ["A learned potential took the relaxation's first steps, and DFT finished it. No distortion of lower symmetry was looked for, except any that an order of spins or orbitals brings, so the crystal may be unstable against one.", "The hull is built from a list of measured and predicted phases of these elements, in the same method. Most of those were relaxed by a learned potential and then loosely by DFT, which in a few left the potential's cell as it was.", "The formation energy is relative to fcc Ca and grey As."], "structure": {"cell": {"a": 4.537, "c": 5.795}, "sites": [["Ca", "2c", "1/3", "2/3", 0.25], ["As", "2a", 0, 0, 0]], "relaxed_in": "r²SCAN+rVV10", "before_relaxation": {"source": "a calculated one from the Alexandria database", "space_group": "P6_3/mmc", "cell": {"a": 4.603, "c": 5.761}, "sites": [["Ca", "2c", "1/3", "2/3", 0.25], ["As", "2a", 0, 0, 0]]}}, "values": {"formation_energy_eV_per_atom": -1.262, "energy_above_hull_meV_per_atom": 31, "cohesive_energy_eV_per_atom": 3.9, "band_gap_eV": 0.0, "states_at_fermi_level_per_eV_per_atom": null, "unenhanced_sommerfeld_coefficient_mJ_per_K2_per_mol_of_atoms": null, "density_g_per_cm3": 3.7, "volume_Å3_per_atom": 25.82, "magnetic_order": "none", "dimensions_of_bonding": 3, "is_polar": false, "nearest_neighbours_Å": {"As–As": 2.9, "Ca–As": 2.99}, "neighbours": {"Ca": "6 As at 2.99 Å", "As": "2 As at 2.90 Å and 6 Ca at 2.99 Å"}, "shortest_distances_of_other_pairs_Å": {"Ca–Ca": 3.91}, "lowest_mixture_of_other_formulas": [{"formula": "Ca5As4", "space_group": "Cmce", "share_of_atoms": 0.562, "formation_energy_eV_per_atom": -1.366, "structure_is_by_analogy": true}, {"formula": "Ca3As4", "space_group": "Fdd2", "share_of_atoms": 0.438, "formation_energy_eV_per_atom": -1.117, "structure_is_by_analogy": true}], "energy_above_that_mixture_meV_per_atom": -5}, "measured": ["Measured at an unlisted temperature, in space group P-62m: a = 7.858 Å and c = 5.921 Å (Iandelli and Franceschi, Journal of the Less-Common Metals 30, 211, 1973; COD 1537450). The relaxed volume is 2.1% smaller. The relaxed crystal is more symmetric than the measured one: its cell's shape differs by strains of up to 1.4%, and its atoms are displaced by up to 0.24 Å. The measured crystal has three times as many atoms in its primitive cell.", "Measured on CaAs (P-62m): volume 26.39 Å³/atom (diffraction)."], "notes_on_the_results": {"notes": ["Its filled and empty bands overlap or come close between the points of the k-mesh that was tried first. So its energy is from a series of denser meshes, the last two of which agree within 1 meV per atom.", "Through its 6 As, Ca shares edges with 12 Ca, and corners with 6 Ca (Ca–As–Ca 180°).", "The crystal lies 31 meV per atom above another structure of this formula, a measured one (COD 1537450) in space group P-62m. That structure has a formation energy of −1.292 eV per atom and 26.0 Å³ per atom, and is listed with 12 atoms in its primitive cell. On its own mesh of k-points, that structure's gap is 0.4 eV in r²SCAN+rVV10 (a full calculation, which looks between those k-points, may find it up to 1 eV narrower, or closed).", "The relaxed crystal is itself among the listed phases, one built by analogy with a form of EuAs.", "No moments survive from a start with parallel spins. The first, coarse run had moments, which died in the relaxation.", "Its electrons could fill whole bands, but these overlap the next by at least 0.84 eV.", "No value is given for the states at the Fermi level or the Sommerfeld coefficient, since the k-mesh may be too coarse for them."], "on_the_method": {"known_error": "On compounds with a large volume per atom in our tests, it missed measured formation enthalpies by 0.06 eV per atom and volumes by 1.7% on average. Its competing phases and elements may have used any of our builds. Put on one zero, their energies agreed within 0.13 meV per atom in nine of ten, but about one magnetic run in fifty ended in another state."}}, "run_times": {"relaxation_and_ground_state": ["The learned potential PET-MAD, first guess at the structure, which DFT may not use (4 atoms): 13 s on 4 vCPUs (Intel Xeon).", "r²SCAN+rVV10 single point, 4 runs (4 atoms): from 5 s (448 k-points) to 6 s (180 k-points, light settings) on 4 vCPUs, summing to 22 s.", "r²SCAN+rVV10 relaxation, 2 runs (4 atoms, 448 k-points, spin-polarised, 4 steps): 8 to 10 s each on 16 vCPUs (AMD EPYC).", "r²SCAN+rVV10 single point with band energies, 2 runs (4 atoms, bands at 115 k-points): 7 s (294 k-points) and 8 s (448 k-points) on 4 vCPUs (AMD EPYC).", "r²SCAN+rVV10 relaxation, 2 runs (4 atoms): 37 s (7,056 k-points, 5 steps) and 47 s (2,700 k-points, 6 steps) on 4 vCPUs (Intel Xeon).", "r²SCAN+rVV10 single point (4 atoms, 7,056 k-points): 55 s on 4 vCPUs (Intel Xeon).", "r²SCAN+rVV10 single point with band energies (4 atoms, 567 k-points, bands at 201 k-points): 15 s on 4 vCPUs (Intel Xeon).", "Together these used 18 vCPU-minutes."]}}